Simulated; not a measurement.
{"fragment": "CoI2", "formula": "CoI2", "face": "CoSi₂(110)", "about": "Part of a network of reactions for the thermal atomic layer deposition of CoSi2 on itself. The slab was cut from the crystal at rev-vdW-DF2's lattice (a = 5.349 Å), and is 7.6 Å thick, with its lowest 60% of atoms held and Co and Si outermost. In rev-vdW-DF2 its surface energy is 16% above that of the lowest face that was tried, (111), at chemical potentials midway between those of the film's equilibria with its two neighbouring solids. In rev-vdW-DF2's tests of this slab with Cl, CO and an adatom, a finer k-mesh than the energies' moved an energy of adsorption by up to 0.03 eV (1.8%), a wider cell (where the site was the same) by 0.02 eV (1.3%), and more held layers by 0.03 eV (1.8%), where the percentages are of those energies' mean size.", "method": "Plane-wave PAW DFT. rev-vdW-DF2 made the structures and vibrations, from starts that learned potentials proposed, and r²SCAN+rVV10, optB88-vdW and RPBE are single points on those structures. optB88-vdW is close kin to rev-vdW-DF2, so their agreement shows little, and RPBE has no dispersion, so it binds large fragments too weakly. A star marks what is adsorbed. Each fragment is alone in its cell on a clean face, where a film that grows is crowded and rough. Energies are electronic, with no zero-point energy unless they say so. The slab is Co30Si60, with its lowest 54 atoms held, in a cell of 1.21 nm² by 22.5 Å, with a dipole correction. Its k-mesh is 2×2 shifted for structures and 3×3 shifted for energies, which are extrapolated from a Gaussian smearing of 0.2 eV. Each energy had a search for lower electronic states. rev-vdW-DF2's also tested for a magnet, and the other methods have spin only where it found one. Free molecules and solids were relaxed in rev-vdW-DF2 too, in cells and meshes of their own, and each method has one cutoff for them and the slab. Atoms count as bonded within 1.22 times the sum of their covalent radii plus 0.1 Å, and hollows of different stacking aren't told apart. Wavenumbers are with the slab held still, so by the reduced mass the stretch of a bond to one of its atoms is too low, by up to about half where that atom is much the lighter.", "search": "The learned potential PET-MAD relaxed 112 starts, which were made by docking it at random sites. It then tried 64 changes to the lowest. Another learned potential relaxed 144 more starts. DFT relaxed 5 of the proposed structures.", "known_errors": ["Against 9 binding energies of H, O and small molecules on Ru, Rh and Ir, derived from measurements, the mean absolute error was 0.33 eV (29% of the mean size) in rev-vdW-DF2, 0.49 (43%) in r²SCAN+rVV10, 0.33 (29%) in optB88-vdW and 0.29 (25%) in RPBE. In rev-vdW-DF2, all of them were too strong. RPBE's error is mostly that of NH₃ and two alkanes, which it binds too weakly or not at all. In rev-vdW-DF2, 7 differences between them of over 0.2 eV (0.61 on average) were 25% off, and 100% had the right sign. So rev-vdW-DF2 missed our pass mark (0.2 eV and 25%, with differences under 50% off and 85% right in sign). Trends between faces are barely tested. No measured case had a halogen, a precursor or a large ligand, or was on Mo or a compound.", "In all 26 whole reactions that were checked against tabulated enthalpies (of metal halides, carbonyls and RuO₄), all four methods put the way from the gaseous precursor to the film too far uphill, by a mean 1.6 to 1.9 eV a molecule (47% to 57% of the mean size). Their spread doesn't show this error, and how it's shared among the steps is unknown.", "A random 75 early fragments were searched again, about three times as hard and from another seed. In rev-vdW-DF2 that found a state over 0.1 eV lower (3% of a mean formation energy) in 6 of them, by at most 0.8 eV. The larger ones among them had had about 50 to 65 starts on PET-MAD, where later ones have 112."], "first_starts_that_became_something_else_on_PET-MAD": {"CoI* + I*": 14, "Co* + 2 I*": 3}, "adsorption_energy_eV": {"reaction": "CoI2(g) → CoI2*", "unpaired_electrons_in_the_gas": 3, "rev-vdW-DF2": -4.04, "r²SCAN+rVV10": -3.4, "optB88-vdW": -3.84, "RPBE": -2.58, "range": "1.46 eV, 42% of their mean size (0.64 eV without RPBE)", "signs": "agree"}, "formation_energy_eV": {"reaction": "Co(solid) + 2 HI(g) → CoI2* + H2(g)", "rev-vdW-DF2": -2.96, "r²SCAN+rVV10": -2.88, "optB88-vdW": -2.97, "RPBE": -2.09, "range": "0.88 eV, 32% of their mean size (0.09 eV without RPBE)", "signs": "agree"}, "desorption": {"about": "Whole, by detailed balance with an ideal gas, assuming that every collision sticks with no barrier, on 15 sites a nm². It may react sooner. The adsorbate's atoms vibrate harmonically on a rigid slab, with imaginary modes and those under 50 cm⁻¹ raised to that, which understates the entropy of what is loosely bound.", "°C": [200, 300, 400], "rev-vdW-DF2_zero_point_change_on_adsorbing_eV": 0.02, "free_energy_of_adsorption_at_10_Pa_eV": {"rev-vdW-DF2": [-2.66, -2.38, -2.11], "r²SCAN+rVV10": [-2.02, -1.74, -1.46], "optB88-vdW": [-2.46, -2.18, -1.91], "RPBE": [-1.2, -0.92, -0.64]}, "log10_rate_constant_per_s": {"rev-vdW-DF2": [-24.7, -17.3, -12.2], "r²SCAN+rVV10": [-17.8, -11.7, -7.4], "optB88-vdW": [-22.5, -15.6, -10.7], "RPBE": [-9.1, -4.5, -1.2], "range": [15.6, 12.8, 11.0], "range_without_RPBE": [6.9, 5.6, 4.8]}}, "in_rev-vdW-DF2": {"bonded": "Co to 2 Co and 4 Si; I to 1 Co (×2)", "bonds_to_the_slab_Å": {"Co1–Si(s)": [2.26, 2.27, 2.79, 2.82], "Co1–Co(s)": [2.71, 2.72], "I2–Co(s)": [2.6], "I3–Co(s)": [2.6]}, "own_bonds_Å": {"Co1–I2": 2.62, "Co1–I3": 2.62}, "bader_charge_e": -0.45, "bader_charges_e": {"Co1": -0.03, "I2": -0.21, "I3": -0.21}, "work_function_eV": {"clean": 5.09, "with_it": 5.02}, "d_band_centre_of_the_bonded_atoms_when_clean_eV": -1.17, "largest_move_of_a_slab_atom_Å": 0.2, "wavenumbers_cm-1": "34 42 58 78 102 110 139 190 201", "poses_and_their_eV_above_it_on_the_structures_mesh": [["Co to 2 Co and 4 Si; I to 1 Co (×2)", 0.0], ["Co to 2 Co and 4 Si; I to 1 Co (×2)", 0.04], ["Co to 2 Co and 2 Si; I to 1 Co (×2)", 0.07]], "structure_Å": "Co1 0.00 0.00 0.76; I2 1.67 0.88 2.57; I3 -1.85 -0.38 2.57; Co(s) 2.26 1.33 0.08; Co(s) -2.62 -0.35 0.08; Si(s) -1.92 1.88 0.00; Si(s) -0.84 -1.96 0.01; Si(s) 0.37 2.69 -0.01; Si(s) 1.88 -1.01 0.01"}, "run_times": ["a search for a fragment's poses with the learned potential PET-MAD (93 atoms): 552 s on 16 vCPUs (Intel Xeon).", "relaxations with a learned potential, and not DFT (93 atoms): 14 s on one shared H100.", "rev-vdW-DF2 relaxation of a slab, 6 runs (90 to 93 atoms): 25 to 228 s each on 16 vCPUs (AMD EPYC, Intel Xeon).", "rev-vdW-DF2 single point on a slab, with a search for lower electronic states, 4 runs (90 to 93 atoms): 28 to 992 s each on 16 vCPUs (AMD EPYC, Intel Xeon).", "r²SCAN+rVV10 single point on a slab, with a search for lower electronic states, 2 runs (90 to 93 atoms): 234 to 301 s each on 16 vCPUs (Intel Xeon).", "optB88-vdW single point on a slab, with a search for lower electronic states, 2 runs (90 to 93 atoms): 46 to 83 s each on 16 vCPUs (Intel Xeon).", "RPBE single point on a slab, with a search for lower electronic states, 2 runs (90 to 93 atoms): 50 s each on 16 vCPUs (Intel Xeon).", "rev-vdW-DF2 force constants of an adsorbate by finite differences in the DFT code (93 atoms): 242 s on 16 vCPUs (AMD EPYC)."]}